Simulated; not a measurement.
{"formula": "Cu4AuZn", "space_group": "P2_1/m", "property": "plasma frequency and Fermi velocity", "method": {"name": "r²SCAN", "program": "The DFT code and BoltzTraP2 26.3.1", "known_error": "In our tests on 28 metals, its plasma frequencies missed the measured ones by 13% in the median and were mostly too high, most of all in the magnets Fe and FeSn, at 1.7 and 2.6 times the measured."}, "notes": ["BoltzTraP2 interpolated the bands from 7360 irreducible k-points. The sums over the Fermi surface are at 300 K, without spin–orbit coupling. The plasma frequency is Drude's, unscreened. All electrons are taken to have one mean free path λ, which isn't calculated. Correlations that make electrons heavier are left out."], "structure": {"cell": {"a": 4.57, "b": 4.278, "c": 7.872, "beta": 90.39}, "sites": [["Cu", "2e", 0.1588, 0.25, 0.0011], ["Cu", "2e", 0.1675, 0.25, 0.3395], ["Cu", "2e", 0.661, 0.25, 0.5065], ["Cu", "2e", 0.6843, 0.25, 0.8271], ["Au", "2e", 0.6612, 0.25, 0.1668], ["Zn", "2e", 0.1615, 0.25, 0.6585]], "relaxed_in": "r²SCAN", "starting_structure": "a calculated one from the Alexandria database"}, "values": {"plasma_frequency_eV": 7.67, "rms_fermi_velocity_1e5_m_per_s": 10.3, "resistivity_times_mean_free_path_1e-16_ohm_m2": 8.84, "lowest_plasma_frequency_eV": 6.83, "highest_plasma_frequency_eV": 8.57, "resistivity_times_mean_free_path_along_best_axis_1e-16_ohm_m2": 7.39, "resistivity_times_mean_free_path_along_worst_axis_1e-16_ohm_m2": 10.7}, "ground_state": {"method": "r²SCAN", "program": "dft", "energy_above_hull_meV_per_atom": 9, "magnetic_order": "none"}, "notes_on_the_results": {"notes": ["The plasma frequency is 8.57 eV along b, 7.50 at 7° from a and 6.83 at 7° from the normal to the ab plane, with a root mean square of 7.67. On their own k-mesh, these sums have 0.27 states per eV and atom at the Fermi level.", "The resistivity times λ is 7.39 × 10⁻¹⁶ Ω m² along b, 9.06 at 6° from a and 10.7 at 6° from the normal to the ab plane, with a harmonic mean of 8.84."]}, "run_times": {"this_property": ["r²SCAN single point with band energies, 22 runs (12 atoms, 280 k-points): from 12 s (bands at 372 k-points) to 54 s (bands at 736 k-points) on 16 vCPUs, summing to 11 min.", "BoltzTraP2, band interpolation and Boltzmann transport, 4 runs (12 atoms, 9 bands): from 15 s (140 irreducible k-points) to 63 s (2,662 irreducible k-points) on 4 vCPUs (AMD EPYC), summing to 2.1 min.", "BoltzTraP2, band interpolation and Boltzmann transport (12 atoms, 9 bands, 7,360 irreducible k-points): 2.2 min on 32 vCPUs (AMD EPYC).", "Together these used 4.3 vCPU-hours."]}}